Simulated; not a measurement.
{"material": "amorphous SiO₂/largely crystalline HfO₂ with an oxide layer of 75% Lu and 25% Ho", "family": "dipole layers between amorphous silica and largely crystalline hafnia", "design": {"dopant": "Ho", "codopant": "Lu", "share": 75}, "added_cations_1e14_per_cm2": {"Ho": 1.81, "Lu": 5.44}, "method": "Learned potentials made this structure. NEP89 quenched the two films, and PET-MAD relaxed them, and then, with every mass set to 25 u, melted the middle of the stack at 5000 K, held it at 3200 K for 4.5 ps, cooled it to 1400 K in 9 ps and then to 100 K, and relaxed it. r²SCAN in our DFT code at 500 eV (PAW, Γ point, dipole correction) then relaxed it for up to 12 steps, towards 0.12 eV/Å. Atoms tagged 0 stayed where the potentials put them, and those tagged 2 moved as one body. The undoped stacks' and crystalline oxides' values were calculated beforehand in our DFT code, with the same PAW files. A threshold shift is the vacuum step of a blank, which is the same stack with a layer of HfO₂, less this stack's. The learned potential is poor for open 4f shells, so it melted Y in place of Ho, and only the DFT relaxation tells the two apart. There Ho is trivalent, with its 4f electrons held in the core, so their levels are left out of the gap.", "check_against_measurements": "This method missed its check: for six elements, differences between mean shifts were 0.32 V off, where 0.25 was allowed and predicting no change gives 0.44. That supports a large change's direction, and not its size. The other quantities are unchecked. No measured shift was compared for Ho. No measured shift was compared for Lu.", "limits": "There is no silicon channel, gate metal or fixed charge, and the layer was put at the interface by hand. The potentials have no explicit long-range electrostatics. PET-MAD's energies favour large dipoles more than r²SCAN's do, so it probably exaggerates differences between layers. The slab's free faces can set its gap. The melt's height is fixed by an assumed volume for each oxide, which the added thickness mostly repeats.", "note": "This is one small glass. Its step scatters from glass to glass by 0.6 to 1.2 V, depending on the layer, so only the mean of many is a prediction. A state's shares are as our DFT code divides it among the atoms, and another division would give other shares.", "caution": "Some of these results are doubtful; see the notes after them.", "zero_of_the_shifts": "The blank only adds HfO₂ to HfO₂, which should shift nothing, yet its vacuum step lies 0.26 ± 0.05 V from that of the stack with no layer, for an unknown cause. So the zero of these shifts is unsure by about that much, and those from the blank were mostly more negative than the measured ones. This layer's mean shift is negative from the blank and positive from the stack with no layer, so the calculation doesn't show which way it moves a threshold.", "threshold_shift_of_all_cells_V": {"mean": -0.136, "standard_error": 0.077, "cells": 128, "mean_from_the_stack_with_no_layer": 0.129}, "r2SCAN": {"vacuum_step_hafnia_less_silica_eV": -2.155, "slab_gap_eV": 3.694, "highest_filled_state_shares": {"Si": 0.03, "O": 0.93, "Hf": 0.0, "Ho": 0.0, "Lu": 0.04}, "lowest_empty_state_shares": {"Si": 0.0, "O": 0.39, "Hf": 0.61, "Ho": 0.0, "Lu": 0.0}, "threshold_shift_V": 0.907, "largest_force_left_eV_per_angstrom": 0.112, "dopants": {"Ho": {"effective_coordination_number": 5.69, "oxygen_bond_angstrom": 2.282, "share_of_its_oxygens_on_Si": 0.58, "share_of_its_oxygens_on_Hf": 0.5}, "Lu": {"effective_coordination_number": 4.97, "oxygen_bond_angstrom": 2.19, "share_of_its_oxygens_on_Si": 0.63, "share_of_its_oxygens_on_Hf": 0.44}}, "Si_O_Si_bridges": 39, "oxygens_on_one_Si": 18, "O_O_bonds": 0}, "structure_from_the_learned_potentials": {"cell_angstrom": [10.5, 10.5, 29.0], "elements": "Si O O O O O O Si O Si O O Si O Si Si O O O O O O O Si O Si Si Si O Si O O Si O Si O O O Si Si O O O O O O Si Si O O O O O O Si Si O O O O O Si Si O O O O Si O Si O Si Hf O O Hf O O Hf Hf Hf O O Hf O O Hf O O O O O O Hf Hf O O Hf O O O O O O O O Hf O O Hf O O Hf Hf O O Hf O O O O O O Hf O Hf O O O Hf O O O Hf Hf Hf Hf O O O O O Hf Hf O Ho O Lu Lu O O Ho Lu Lu O O O O O Lu O Lu O O", "tags": "11101010101011101001100101010110001111101001011000011100110100110100000121111222111222112121221211121112111222122122121122212111121221212121222211111111111111111111", "positions_angstrom": [[8.711, 7.372, 13.343], [4.71, 0.57, 11.561], [1.712, 7.17, 15.805], [4.388, 4.452, 6.079], [3.798, 5.821, 12.879], [7.135, 4.186, 6.012], [1.103, 3.065, 9.514], [8.097, 5.47, 6.387], [2.549, 1.948, 12.31], [2.338, 1.19, 5.823], [6.428, 1.475, 9.804], [5.652, 2.505, 7.456], [5.796, 7.393, 9.654], [7.278, 6.748, 9.603], [10.465, 3.658, 13.455], [0.326, 8.301, 8.448], [0.728, 8.002, 11.68], [5.387, 7.601, 8.057], [7.51, 8.94, 6.99], [7.284, 0.396, 12.144], [0.254, 5.687, 10.164], [2.685, 3.723, 7.791], [7.8, 0.941, 7.58], [1.136, 4.34, 10.547], [9.202, 10.196, 5.435], [5.714, 2.644, 13.948], [0.176, 9.542, 5.766], [3.626, 6.092, 11.323], [9.549, 5.746, 5.686], [3.173, 1.034, 11.188], [9.982, 6.939, 14.256], [5.148, 8.707, 5.795], [6.307, 1.23, 8.228], [0.181, 9.492, 7.38], [2.019, 8.649, 10.81], [9.022, 6.68, 11.863], [9.716, 8.063, 9.598], [4.959, 6.163, 10.413], [7.359, 5.186, 9.14], [5.132, 10.328, 6.051], [7.169, 6.876, 13.413], [1.743, 5.409, 5.851], [5.978, 4.854, 8.293], [2.628, 4.984, 10.668], [0.517, 6.892, 7.658], [3.22, 1.613, 9.648], [4.321, 9.316, 15.293], [0.481, 6.482, 6.084], [0.49, 7.967, 5.298], [2.345, 2.781, 5.366], [3.814, 0.568, 5.506], [5.817, 8.641, 10.638], [1.714, 8.581, 9.245], [0.549, 3.869, 11.956], [2.765, 4.144, 6.221], [6.256, 7.944, 6.726], [7.6, 4.325, 10.45], [3.06, 9.529, 14.261], [8.501, 5.274, 7.963], [1.034, 4.44, 14.477], [6.557, 0.323, 5.388], [7.849, 10.387, 6.319], [6.174, 1.282, 11.382], [3.171, 7.67, 11.268], [1.267, 0.123, 5.194], [10.482, 2.048, 13.821], [5.297, 0.058, 7.677], [2.272, 2.344, 8.536], [1.971, 1.234, 7.407], [5.749, 4.013, 6.902], [7.004, 6.656, 6.107], [10.141, 7.032, 10.788], [9.931, 2.212, 23.371], [10.166, 1.634, 18.175], [4.057, 6.158, 18.637], [0.512, 5.726, 19.734], [9.445, 7.161, 16.845], [3.533, 3.961, 23.798], [2.09, 7.46, 22.276], [4.681, 5.709, 23.364], [3.169, 4.292, 18.291], [1.579, 9.188, 17.873], [2.267, 10.152, 11.27], [9.929, 5.711, 23.38], [5.931, 5.71, 21.779], [5.973, 0.459, 23.745], [0.837, 2.311, 19.594], [9.619, 4.3, 16.691], [8.781, 7.462, 23.806], [5.794, 4.248, 14.138], [8.784, 0.468, 23.806], [9.568, 9.468, 18.459], [8.782, 3.96, 23.801], [4.68, 9.207, 23.37], [0.579, 9.0, 19.697], [0.68, 9.205, 21.794], [9.953, 3.982, 19.537], [10.416, 0.052, 16.876], [6.831, 9.153, 17.881], [0.724, 3.963, 23.744], [6.864, 7.614, 20.024], [9.729, 7.297, 19.761], [1.748, 0.879, 16.513], [3.208, 9.208, 21.982], [1.804, 7.42, 20.089], [8.655, 0.289, 15.986], [0.147, 5.843, 15.959], [8.46, 2.213, 21.982], [0.724, 0.461, 23.744], [7.346, 7.462, 22.273], [2.519, 2.303, 18.488], [3.532, 7.459, 23.797], [9.932, 9.211, 23.381], [2.922, 7.477, 17.605], [8.459, 9.214, 21.995], [3.205, 5.71, 21.981], [8.469, 3.869, 18.165], [0.687, 2.21, 21.789], [1.62, 0.361, 20.025], [7.044, 0.427, 20.208], [0.679, 5.714, 21.792], [3.211, 2.208, 21.988], [5.974, 3.966, 23.745], [6.115, 2.212, 19.656], [3.533, 0.458, 23.801], [5.779, 9.391, 19.572], [6.837, 1.719, 14.653], [7.138, 2.346, 17.886], [3.443, 4.496, 16.427], [7.347, 0.463, 22.278], [4.821, 3.71, 19.248], [8.458, 5.713, 21.991], [5.972, 7.456, 23.74], [8.304, 7.732, 18.304], [7.344, 3.963, 22.272], [3.049, 0.319, 18.017], [4.68, 2.21, 23.377], [8.59, 8.982, 13.241], [5.934, 2.216, 21.794], [1.437, 5.732, 17.925], [0.723, 7.462, 23.754], [5.934, 9.206, 21.787], [2.095, 3.959, 22.272], [2.096, 0.459, 22.273], [4.164, 7.961, 16.159], [2.089, 1.123, 14.312], [7.273, 3.877, 20.143], [7.253, 4.812, 12.49], [3.53, 4.428, 14.392], [8.942, 4.179, 13.495], [6.07, 2.665, 12.277], [6.58, 0.569, 16.553], [6.431, 8.938, 12.613], [8.832, 0.596, 13.896], [7.576, 5.697, 18.203], [3.936, 8.957, 18.798], [4.897, 0.788, 18.866], [4.17, 2.308, 14.373], [5.74, 9.493, 14.569], [5.925, 5.613, 19.59], [4.305, 0.062, 16.397], [1.271, 8.291, 14.09], [1.914, 4.132, 20.139], [0.336, 10.023, 14.732]]}, "structure_after_r2SCAN": {"cell_angstrom": [10.5, 10.5, 29.0], "elements": "Si O O O O O O Si O Si O O Si O Si Si O O O O O O O Si O Si Si Si O Si O O Si O Si O O O Si Si O O O O O O Si Si O O O O O O Si Si O O O O O Si Si O O O O Si O Si O Si Hf O O Hf O O Hf Hf Hf O O Hf O O Hf O O O O O O Hf Hf O O Hf O O O O O O O O Hf O O Hf O O Hf Hf O O Hf O O O O O O Hf O Hf O O O Hf O O O Hf Hf Hf Hf O O O O O Hf Hf O Ho O Lu Lu O O Ho Lu Lu O O O O O Lu O Lu O O", "tags": "11101010101011101001100101010110001111101001011000011100110100110100000121111222111222112121221211121112111222122122121122212111121221212121222211111111111111111111", "positions_angstrom": [[8.602, 7.245, 13.239], [4.617, 0.488, 11.533], [1.56, 7.04, 15.681], [4.388, 4.452, 6.079], [3.665, 5.797, 12.859], [7.135, 4.186, 6.012], [1.07, 3.036, 9.47], [8.097, 5.47, 6.387], [2.518, 2.006, 12.279], [2.338, 1.19, 5.823], [6.399, 1.44, 9.802], [5.652, 2.505, 7.456], [5.764, 7.341, 9.64], [7.245, 6.695, 9.639], [10.347, 3.532, 13.33], [0.326, 8.301, 8.448], [0.686, 7.932, 11.633], [5.387, 7.601, 8.057], [7.51, 8.94, 6.99], [7.178, 0.271, 12.093], [0.206, 5.662, 10.073], [2.685, 3.723, 7.791], [7.8, 0.941, 7.58], [1.078, 4.323, 10.479], [9.202, 10.196, 5.435], [5.591, 2.525, 13.896], [0.176, 9.542, 5.766], [3.556, 6.081, 11.299], [9.549, 5.746, 5.686], [3.103, 1.032, 11.182], [9.858, 6.791, 14.149], [5.148, 8.707, 5.795], [6.307, 1.23, 8.228], [0.181, 9.492, 7.38], [1.979, 8.653, 10.819], [8.964, 6.606, 11.767], [9.685, 8.064, 9.566], [4.913, 6.128, 10.42], [7.362, 5.149, 9.132], [5.132, 10.328, 6.051], [7.066, 6.742, 13.318], [1.743, 5.409, 5.851], [5.978, 4.854, 8.293], [2.566, 4.976, 10.628], [0.517, 6.892, 7.658], [3.2, 1.604, 9.653], [4.162, 9.187, 15.205], [0.481, 6.482, 6.084], [0.49, 7.967, 5.298], [2.345, 2.781, 5.366], [3.814, 0.568, 5.506], [5.755, 8.614, 10.585], [1.698, 8.614, 9.253], [0.447, 3.844, 11.862], [2.765, 4.144, 6.221], [6.256, 7.944, 6.726], [7.587, 4.229, 10.4], [2.927, 9.387, 14.148], [8.501, 5.274, 7.963], [0.9, 4.29, 14.376], [6.557, 0.323, 5.388], [7.849, 10.387, 6.319], [6.082, 1.183, 11.349], [3.142, 7.676, 11.249], [1.267, 0.123, 5.194], [10.397, 1.912, 13.64], [5.297, 0.058, 7.677], [2.272, 2.344, 8.536], [1.971, 1.234, 7.407], [5.749, 4.013, 6.902], [7.004, 6.656, 6.107], [10.09, 6.99, 10.718], [9.628, 2.106, 23.169], [9.94, 1.507, 17.974], [3.803, 6.031, 18.469], [0.231, 5.61, 19.536], [9.277, 7.017, 16.708], [3.231, 3.855, 23.595], [1.788, 7.354, 22.074], [4.379, 5.603, 23.162], [2.918, 4.166, 18.113], [1.332, 9.09, 17.685], [2.156, 10.163, 11.328], [9.627, 5.605, 23.177], [5.628, 5.604, 21.577], [5.67, 0.353, 23.543], [0.57, 2.201, 19.395], [9.405, 4.159, 16.501], [8.479, 7.356, 23.604], [5.636, 4.129, 14.074], [8.482, 0.362, 23.603], [9.316, 9.355, 18.267], [8.48, 3.854, 23.599], [4.377, 9.101, 23.167], [0.314, 8.889, 19.498], [0.378, 9.099, 21.592], [9.683, 3.877, 19.315], [10.223, -0.078, 16.698], [6.594, 9.039, 17.693], [0.422, 3.857, 23.542], [6.613, 7.503, 19.836], [9.461, 7.184, 19.574], [1.554, 0.787, 16.328], [2.906, 9.102, 21.78], [1.535, 7.304, 19.88], [8.464, 0.1, 15.818], [-0.007, 5.688, 15.833], [8.158, 2.106, 21.78], [0.422, 0.355, 23.542], [7.044, 7.356, 22.07], [2.258, 2.191, 18.328], [3.23, 7.353, 23.594], [9.629, 9.105, 23.179], [2.698, 7.37, 17.466], [8.157, 9.108, 21.793], [2.902, 5.604, 21.778], [8.207, 3.765, 17.936], [0.385, 2.104, 21.586], [1.34, 0.253, 19.85], [6.798, 0.32, 20.015], [0.376, 5.608, 21.59], [2.909, 2.102, 21.785], [5.671, 3.86, 23.542], [5.873, 2.107, 19.442], [3.231, 0.352, 23.598], [5.539, 9.285, 19.373], [6.745, 1.609, 14.548], [6.904, 2.213, 17.683], [3.217, 4.329, 16.254], [7.045, 0.356, 22.075], [4.572, 3.594, 19.058], [8.156, 5.607, 21.789], [5.67, 7.35, 23.538], [8.068, 7.606, 18.097], [7.042, 3.857, 22.07], [2.819, 0.223, 17.85], [4.377, 2.104, 23.174], [8.474, 8.852, 13.164], [5.631, 2.11, 21.592], [1.2, 5.588, 17.75], [0.421, 7.356, 23.552], [5.631, 9.1, 21.585], [1.793, 3.853, 22.069], [1.794, 0.352, 22.071], [4.008, 7.84, 16.074], [1.954, 0.959, 14.175], [7.02, 3.77, 19.945], [7.117, 4.676, 12.418], [3.337, 4.241, 14.212], [8.823, 4.035, 13.404], [5.966, 2.568, 12.226], [6.4, 0.426, 16.372], [6.311, 8.812, 12.575], [8.723, 0.482, 13.754], [7.329, 5.585, 17.989], [3.677, 8.862, 18.658], [4.645, 0.684, 18.706], [4.075, 2.125, 14.337], [5.606, 9.381, 14.525], [5.678, 5.504, 19.378], [4.108, -0.057, 16.275], [1.133, 8.163, 13.97], [1.636, 4.032, 19.95], [0.195, 9.912, 14.576]]}, "notes_on_the_results": {"known_limit": "Where our DFT code holds a lanthanide's 4f shell in the core, it uses pslibrary's PAW files with an added f projector. That projector was set by agreement with VASP, so a repeat in VASP isn't wholly independent. "}, "run_times": ["melt and quench of 2 cells with the learned potential PET-MAD, 64 runs (164 atoms): 2,231 to 6,120 s each on 4 vCPUs (AMD EPYC, Intel Xeon).", "r²SCAN relaxation in our DFT code, 128 runs (164 atoms): 119 to 1,340 s each on 16 vCPUs (AMD EPYC, Intel Xeon).", "HSE06 single point in our DFT code, 4 runs (164 atoms): 562 to 1,025 s each on 16 vCPUs (AMD EPYC, Intel Xeon)."]}